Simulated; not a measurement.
{"material": "amorphous SiO₂/largely crystalline HfO₂ with an oxide layer of 50% Y and 50% Zr", "family": "dipole layers between amorphous silica and largely crystalline hafnia", "design": {"dopant": "Y", "codopant": "Zr", "share": 50}, "added_cations_1e14_per_cm2": {"Y": 3.63, "Zr": 3.63}, "method": "Learned potentials made this structure. NEP89 quenched the two films, and PET-MAD relaxed them, and then, with every mass set to 25 u, melted the middle of the stack at 5000 K, held it at 3200 K for 4.5 ps, cooled it to 1400 K in 9 ps and then to 100 K, and relaxed it. r²SCAN at 500 eV (PAW, Γ point, dipole correction) then relaxed it for up to 12 steps, towards 0.12 eV/Å. Atoms tagged 0 stayed where the potentials put them, and those tagged 2 moved as one body. The undoped stacks' and crystalline oxides' values were calculated beforehand in the DFT code, with the same PAW files. A threshold shift is the vacuum step of a blank, which is the same stack with a layer of HfO₂, less this stack's.", "check_against_measurements": "This method missed its check: for six elements, differences between mean shifts were 0.32 V off, where 0.25 was allowed and predicting no change gives 0.44. That supports a large change's direction, and not its size. The other quantities are unchecked. Measured with Y alone, in other stacks: −0.14 V for 0.1 nm of its oxide, and −0.22 V for 0.7 nm (Zheng et al., IEEE Transactions on Electron Devices, 2022). No measured shift was compared for Zr.", "limits": "There is no silicon channel, gate metal or fixed charge, and the layer was put at the interface by hand. The potentials have no explicit long-range electrostatics. PET-MAD's energies favour large dipoles more than r²SCAN's do, so it probably exaggerates differences between layers. The slab's free faces can set its gap. The melt's height is fixed by an assumed volume for each oxide, which the added thickness mostly repeats.", "note": "This is one small glass. Its step scatters from glass to glass by 0.6 to 1.2 V, depending on the layer, so only the mean of many is a prediction. A state's shares are as the DFT code divides it among the atoms, and another division would give other shares.", "zero_of_the_shifts": "The blank only adds HfO₂ to HfO₂, which should shift nothing, yet its vacuum step lies 0.26 ± 0.05 V from that of the stack with no layer, for an unknown cause. So the zero of these shifts is unsure by about that much, and those from the blank were mostly more negative than the measured ones.", "threshold_shift_of_all_cells_V": {"mean": -0.286, "standard_error": 0.068, "cells": 128, "mean_from_the_stack_with_no_layer": -0.021}, "r2SCAN": {"vacuum_step_hafnia_less_silica_eV": -1.001, "slab_gap_eV": 3.959, "highest_filled_state_shares": {"O": 0.96, "Si": 0.0, "Hf": 0.04, "Y": 0.0, "Zr": 0.0}, "lowest_empty_state_shares": {"O": 0.42, "Si": 0.0, "Hf": 0.49, "Y": 0.01, "Zr": 0.08}, "threshold_shift_V": -0.382, "largest_force_left_eV_per_angstrom": 0.094, "dopants": {"Y": {"effective_coordination_number": 4.96, "oxygen_bond_angstrom": 2.26, "share_of_its_oxygens_on_Si": 0.3, "share_of_its_oxygens_on_Hf": 0.5}, "Zr": {"effective_coordination_number": 5.36, "oxygen_bond_angstrom": 2.082, "share_of_its_oxygens_on_Si": 0.06, "share_of_its_oxygens_on_Hf": 0.71}}, "Si_O_Si_bridges": 45, "oxygens_on_one_Si": 6, "O_O_bonds": 0}, "structure_from_the_learned_potentials": {"cell_angstrom": [10.5, 10.5, 29.0], "elements": "O O O O O O O O Si O Si O O O Si O Si O O Si O Si O O Si Si Si O O O Si O O O Si O Si O O O Si O O O O O O O O Si Si Si Si O Si O O O O Si O O Si O Si O Si O O O Si Si Hf O O Hf Hf O O O O Hf O O O O O Hf O Hf O O O O Hf O O Hf O Hf O Hf O O O O O O Hf O O O O Hf Hf Hf O Hf O O Hf O O O Hf O Hf O O O Hf Hf O O Hf O Hf O O O Hf O Hf O O O O O O O O Y Zr O O O O Y Zr Zr O Zr Y O Y O", "tags": "0010101011011011001010000001111001010101011010001010001011110011101010112121222212122121111211212112121222112222121121221121221221221121111212111111111111111111111111", "positions_angstrom": [[5.346, 7.885, 5.378], [6.791, 5.822, 5.779], [5.731, 0.256, 10.017], [0.037, 2.566, 6.594], [10.134, 5.891, 12.486], [3.437, 4.273, 8.013], [8.079, 7.148, 11.404], [1.665, 0.792, 5.626], [4.955, 9.627, 10.97], [7.829, 3.762, 12.174], [1.586, 2.216, 6.388], [7.83, 1.928, 10.132], [1.577, 9.629, 10.149], [2.336, 8.826, 7.124], [8.333, 0.576, 9.351], [1.815, 3.623, 9.846], [7.77, 0.373, 6.227], [4.191, 5.452, 5.754], [1.394, 3.662, 17.732], [1.474, 7.513, 7.601], [5.701, 2.703, 11.379], [8.383, 5.905, 6.048], [7.542, 0.557, 7.822], [5.347, 9.317, 7.574], [9.937, 8.491, 5.838], [5.214, 8.133, 8.689], [2.143, 9.734, 5.763], [2.815, 9.87, 16.217], [6.114, 8.843, 11.805], [4.231, 8.6, 9.92], [0.604, 0.287, 10.715], [5.153, 6.782, 7.774], [8.458, 3.424, 7.913], [2.341, 3.933, 12.437], [2.932, 2.97, 8.828], [4.167, 0.363, 11.758], [5.375, 6.476, 6.177], [8.143, 9.728, 10.262], [8.534, 5.994, 7.673], [2.27, 7.512, 11.763], [9.028, 3.075, 6.415], [10.384, 3.248, 11.798], [9.536, 5.309, 9.939], [8.937, 9.77, 5.928], [10.395, 7.724, 10.587], [9.098, 7.178, 5.301], [3.725, 9.862, 5.322], [1.899, 6.135, 6.821], [9.99, 0.706, 9.547], [8.52, 4.809, 8.784], [7.34, 8.417, 10.751], [2.922, 4.879, 6.582], [5.168, 9.394, 5.946], [10.449, 7.977, 7.292], [9.579, 0.076, 13.401], [0.84, 8.941, 5.059], [6.629, 7.875, 9.416], [1.608, 1.504, 11.157], [8.772, 1.419, 12.902], [1.435, 3.107, 11.341], [6.382, 10.398, 5.513], [2.355, 1.893, 7.774], [1.487, 8.035, 10.467], [4.036, 2.193, 9.628], [9.179, 2.969, 12.81], [8.192, 1.866, 5.719], [4.895, 1.46, 10.718], [2.261, 3.598, 5.79], [1.897, 7.227, 9.117], [8.988, 4.465, 5.564], [9.546, 6.47, 11.125], [7.125, 3.224, 10.755], [3.974, 2.382, 23.516], [8.396, 1.709, 17.01], [2.685, 4.136, 23.886], [4.784, 9.768, 16.555], [1.309, 4.134, 22.416], [0.187, 9.385, 22.119], [7.966, 5.878, 21.925], [7.961, 9.379, 21.925], [9.163, 3.597, 14.278], [3.971, 9.382, 23.517], [4.055, 4.954, 19.585], [5.44, 5.883, 22.118], [5.125, 7.632, 23.937], [6.371, 3.936, 20.34], [2.713, 9.383, 21.933], [5.894, 5.674, 19.469], [0.57, 8.068, 15.407], [6.971, 4.484, 14.169], [0.581, 8.763, 17.905], [7.931, 7.631, 23.877], [8.76, 10.242, 19.153], [5.701, 9.48, 18.259], [1.308, 7.635, 22.418], [7.25, 4.013, 16.102], [2.68, 0.633, 23.888], [7.394, 8.72, 18.917], [0.937, 0.541, 20.233], [3.977, 5.882, 23.514], [6.21, 2.413, 18.218], [6.56, 4.134, 22.411], [5.956, 2.696, 14.326], [10.372, 7.635, 23.941], [5.127, 4.133, 23.938], [2.683, 7.636, 23.889], [0.92, 1.228, 17.461], [1.213, 4.285, 20.34], [9.22, 9.382, 23.509], [2.717, 5.886, 21.932], [0.189, 2.385, 22.12], [5.436, 9.385, 22.121], [5.047, 7.972, 15.625], [9.221, 2.384, 23.509], [7.986, 5.781, 16.831], [6.5, 1.976, 16.174], [5.123, 0.634, 23.94], [5.067, 2.404, 19.889], [7.93, 0.635, 23.874], [10.37, 0.634, 23.938], [1.039, 2.419, 19.367], [10.38, 0.509, 14.779], [7.932, 4.136, 23.887], [7.926, 7.868, 17.166], [6.553, 0.634, 22.408], [7.963, 2.392, 21.926], [0.146, 9.236, 19.75], [0.192, 5.886, 22.125], [10.374, 4.132, 23.94], [6.397, 0.941, 20.258], [1.306, 0.634, 22.416], [9.221, 5.882, 23.512], [9.16, 7.768, 19.975], [3.25, 2.106, 19.063], [6.555, 7.634, 22.408], [6.391, 7.483, 20.187], [2.286, 5.902, 19.618], [9.892, 5.306, 16.388], [5.84, 5.96, 17.5], [2.715, 2.38, 21.934], [9.536, 5.856, 20.075], [5.437, 2.385, 22.12], [8.045, 1.66, 19.011], [1.43, 7.664, 20.342], [1.975, 2.607, 15.19], [4.055, 4.0, 16.315], [0.024, 10.243, 12.124], [8.022, 5.44, 18.897], [0.384, 6.044, 18.68], [2.331, 5.919, 15.21], [7.159, 4.462, 9.725], [1.6, 6.089, 13.142], [0.906, 9.936, 16.247], [7.564, 6.287, 14.883], [9.575, 2.83, 19.336], [2.838, 6.57, 17.704], [6.512, 10.439, 15.669], [7.273, 8.469, 14.967], [4.245, 6.065, 16.117], [0.953, 6.635, 16.691], [8.598, 9.358, 13.653], [2.898, 2.474, 16.971], [3.806, 3.379, 14.136], [5.066, 5.24, 14.215], [10.327, 2.864, 16.144], [4.558, 1.34, 16.428]]}, "structure_after_r2SCAN": {"cell_angstrom": [10.5, 10.5, 29.0], "elements": "O O O O O O O O Si O Si O O O Si O Si O O Si O Si O O Si Si Si O O O Si O O O Si O Si O O O Si O O O O O O O O Si Si Si Si O Si O O O O Si O O Si O Si O Si O O O Si Si Hf O O Hf Hf O O O O Hf O O O O O Hf O Hf O O O O Hf O O Hf O Hf O Hf O O O O O O Hf O O O O Hf Hf Hf O Hf O O Hf O O O Hf O Hf O O O Hf Hf O O Hf O Hf O O O Hf O Hf O O O O O O O O Y Zr O O O O Y Zr Zr O Zr Y O Y O", "tags": "0010101011011011001010000001111001010101011010001010001011110011101010112121222212122121111211212112121222112222121121221121221221221121111212111111111111111111111111", "positions_angstrom": [[5.346, 7.885, 5.378], [6.791, 5.822, 5.779], [5.739, 0.241, 10.003], [0.037, 2.566, 6.594], [10.137, 5.797, 12.445], [3.437, 4.273, 8.013], [8.093, 7.095, 11.353], [1.665, 0.792, 5.626], [4.978, 9.613, 10.969], [7.866, 3.598, 12.15], [1.586, 2.216, 6.388], [7.834, 1.893, 10.094], [1.579, 9.575, 10.012], [2.336, 8.826, 7.124], [8.343, 0.542, 9.329], [1.79, 3.605, 9.809], [7.77, 0.373, 6.227], [4.191, 5.452, 5.754], [1.427, 3.116, 17.571], [1.474, 7.513, 7.601], [5.698, 2.696, 11.338], [8.383, 5.905, 6.048], [7.542, 0.557, 7.822], [5.347, 9.317, 7.574], [9.937, 8.491, 5.838], [5.214, 8.133, 8.689], [2.143, 9.734, 5.763], [2.889, 9.326, 15.99], [6.136, 8.818, 11.79], [4.241, 8.59, 9.927], [0.633, 0.232, 10.61], [5.153, 6.782, 7.774], [8.458, 3.424, 7.913], [2.283, 3.799, 12.404], [2.932, 2.97, 8.828], [4.189, 0.35, 11.756], [5.375, 6.476, 6.177], [8.163, 9.705, 10.254], [8.534, 5.994, 7.673], [2.266, 7.568, 11.777], [9.028, 3.075, 6.415], [10.338, 3.08, 11.659], [9.564, 5.266, 9.915], [8.937, 9.77, 5.928], [10.414, 7.672, 10.569], [9.098, 7.178, 5.301], [3.725, 9.862, 5.322], [1.899, 6.135, 6.821], [9.996, 0.674, 9.48], [8.52, 4.809, 8.784], [7.366, 8.388, 10.736], [2.922, 4.879, 6.582], [5.168, 9.394, 5.946], [10.449, 7.977, 7.292], [9.607, -0.143, 13.278], [0.84, 8.941, 5.059], [6.638, 7.882, 9.397], [1.642, 1.435, 11.049], [8.772, 1.197, 12.812], [1.414, 3.033, 11.281], [6.382, 10.398, 5.513], [2.355, 1.893, 7.774], [1.502, 8.005, 10.444], [4.041, 2.18, 9.609], [9.211, 2.749, 12.732], [8.192, 1.866, 5.719], [4.895, 1.44, 10.695], [2.261, 3.598, 5.79], [1.915, 7.181, 9.104], [8.988, 4.465, 5.564], [9.567, 6.416, 11.103], [7.133, 3.181, 10.714], [4.14, 1.809, 23.318], [8.437, 1.271, 16.814], [2.852, 3.562, 23.688], [4.862, 9.332, 16.399], [1.475, 3.56, 22.218], [0.353, 8.811, 21.922], [8.133, 5.304, 21.728], [8.127, 8.806, 21.727], [9.271, 3.284, 14.221], [4.137, 8.809, 23.319], [4.208, 4.356, 19.402], [5.606, 5.31, 21.92], [5.291, 7.059, 23.739], [6.537, 3.372, 20.15], [2.879, 8.809, 21.736], [6.04, 5.134, 19.31], [0.714, 7.593, 15.102], [6.937, 4.118, 14.082], [0.689, 8.199, 17.656], [8.097, 7.058, 23.68], [8.89, 9.747, 18.948], [5.768, 8.972, 18.091], [1.474, 7.062, 22.22], [7.297, 3.616, 15.986], [2.846, 0.059, 23.69], [7.467, 8.269, 18.778], [1.099, -0.048, 20.046], [4.143, 5.309, 23.316], [6.255, 1.919, 18.05], [6.726, 3.56, 22.213], [5.912, 2.351, 14.201], [10.538, 7.062, 23.743], [5.293, 3.559, 23.741], [2.849, 7.062, 23.692], [0.991, 0.665, 17.306], [1.416, 3.673, 20.159], [9.386, 8.809, 23.311], [2.883, 5.313, 21.735], [0.355, 1.811, 21.922], [5.602, 8.811, 21.923], [5.162, 7.561, 15.448], [9.388, 1.81, 23.312], [8.081, 5.39, 16.658], [6.514, 1.57, 16.003], [5.289, 0.06, 23.743], [5.158, 1.88, 19.729], [8.096, 0.062, 23.676], [10.536, 0.06, 23.74], [1.14, 1.833, 19.194], [10.43, 0.2, 14.666], [8.099, 3.562, 23.689], [8.026, 7.462, 17.017], [6.719, 0.061, 22.211], [8.129, 1.818, 21.728], [0.27, 8.68, 19.541], [0.358, 5.312, 21.927], [10.54, 3.558, 23.742], [6.523, 0.391, 20.051], [1.472, 0.06, 22.218], [9.387, 5.308, 23.314], [9.277, 7.242, 19.764], [3.34, 1.595, 18.875], [6.722, 7.061, 22.21], [6.533, 6.945, 20.018], [2.43, 5.328, 19.476], [9.998, 4.987, 16.266], [5.937, 5.571, 17.38], [2.881, 1.807, 21.736], [9.626, 5.336, 19.9], [5.603, 1.811, 21.923], [8.134, 1.159, 18.807], [1.558, 7.129, 20.144], [2.068, 2.186, 15.062], [4.164, 3.612, 16.196], [0.094, 10.133, 12.015], [8.134, 4.921, 18.705], [0.534, 5.472, 18.564], [2.438, 5.514, 15.128], [7.167, 4.456, 9.732], [1.468, 6.339, 13.306], [1.002, 9.498, 16.049], [7.625, 5.91, 14.738], [9.681, 2.279, 19.166], [2.953, 6.097, 17.611], [6.563, 10.023, 15.506], [7.368, 8.094, 14.786], [4.358, 5.701, 16.012], [1.068, 6.229, 16.616], [8.668, 9.097, 13.488], [3.037, 2.116, 16.821], [3.711, 3.17, 13.964], [5.103, 4.933, 14.122], [10.41, 2.369, 15.994], [4.604, 0.87, 16.294]]}, "run_times": ["melt and quench of 2 cells with the learned potential PET-MAD, 64 runs (166 atoms): 2,063 to 6,118 s each on 4 vCPUs (AMD EPYC, Intel Xeon).", "r²SCAN relaxation, 128 runs (166 atoms): 125 to 1,102 s each on 16 vCPUs (AMD EPYC, Intel Xeon).", "HSE06 single point, 4 runs (166 atoms): 423 to 1,475 s each on 16 vCPUs (AMD EPYC, Intel Xeon)."]}